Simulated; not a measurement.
{"formula": "Ba2MgAg3Al4", "space_group": "P-4m2", "property": "relaxed structure and formation energy", "method": {"name": "r²SCAN", "program": "dft", "known_error": "On alloys and other crystals with few anions or none in our tests, it missed measured formation enthalpies by 0.05 eV per atom and volumes by 1.5% on average. Its competing phases and elements may have used any of our builds. Put on one zero, their energies agreed within 0.13 meV per atom in nine of ten, but about one magnetic run in fifty ended in another state."}, "notes": ["A learned potential took the relaxation's first steps, and DFT finished it. No distortion of lower symmetry was looked for, except any that an order of spins or orbitals brings, so the crystal may be unstable against one.", "The hull is built from a list of measured and predicted phases of these elements, in the same method. Most of those were relaxed by a learned potential and then loosely by DFT, which in a few left the potential's cell as it was.", "In our tests the cohesive energies of 22 transition metals missed by 0.4 eV per atom on average, and a compound carries its elements' errors in proportion.", "The states at the Fermi level are averaged over about 0.1 eV.", "A label such as Ag1 counts that element's sites, in the structure's order.", "The formation energy is relative to bcc Ba, hcp Mg, fcc Ag and fcc Al.", "Our list of phases has no other structure of this formula, so none was compared."], "structure": {"cell": {"a": 4.628, "c": 11.404}, "sites": [["Ba", "2g", 0, 0.5, 0.2556], ["Mg", "1a", 0, 0, 0], ["Ag", "1b", 0.5, 0.5, 0], ["Ag", "2g", 0, 0.5, 0.6213], ["Al", "1c", 0.5, 0.5, 0.5], ["Al", "1d", 0, 0, 0.5], ["Al", "2g", 0, 0.5, 0.8624]], "relaxed_in": "r²SCAN", "before_relaxation": {"source": "a calculated one from the Alexandria database", "space_group": "P-4m2", "cell": {"a": 4.652, "c": 11.439}, "sites": [["Ba", "2g", 0, 0.5, 0.2556], ["Mg", "1a", 0, 0, 0], ["Ag", "1b", 0.5, 0.5, 0], ["Ag", "2g", 0, 0.5, 0.622], ["Al", "1c", 0.5, 0.5, 0.5], ["Al", "1d", 0, 0, 0.5], ["Al", "2g", 0, 0.5, 0.8612]]}}, "values": {"formation_energy_eV_per_atom": -0.178, "energy_above_hull_meV_per_atom": 107, "cohesive_energy_eV_per_atom": 3.05, "band_gap_eV": 0.0, "states_at_fermi_level_per_eV_per_atom": 0.63, "unenhanced_sommerfeld_coefficient_mJ_per_K2_per_mol_of_atoms": 1.48, "density_g_per_cm3": 4.97, "volume_Å3_per_atom": 24.43, "magnetic_order": "none", "dimensions_of_bonding": 3, "is_polar": false, "nearest_neighbours_Å": {"Ag–Al": 2.7, "Mg–Al": 2.8, "Ba–Al": 3.54}, "neighbours": {"Ba": "8 Al (4 at 3.54 and 4 at 3.62 Å), 6 Ag (4 at 3.56 and 2 at 3.72 Å) and 2 Mg at 3.72 Å", "Mg": "4 Al at 2.80 Å, 4 Ag at 3.27 Å and 4 Ba at 3.72 Å [distorted cuboctahedron]", "Ag1": "4 Al at 2.80 Å, 4 Mg at 3.27 Å and 4 Ba at 3.72 Å [distorted cuboctahedron]", "Ag2": "5 Al (4 at 2.70 and 1 at 2.75 Å) and 4 Ba at 3.56 Å", "Al1 and Al2": "4 Ag at 2.70 Å, 4 Al at 3.27 Å and 4 Ba at 3.62 Å", "Al3": "3 Ag (1 at 2.75 and 2 at 2.80 Å), 2 Mg at 2.80 Å and 4 Ba at 3.54 Å"}, "lowest_mixture_of_other_formulas": [{"formula": "Ba2Ag5Al5", "space_group": "Amm2", "share_of_atoms": 0.48, "formation_energy_eV_per_atom": -0.306, "structure_is_from": "the Materials Project"}, {"formula": "MgAg", "space_group": "Pm-3m", "share_of_atoms": 0.2, "formation_energy_eV_per_atom": -0.211, "structure_is_from": "the Materials Project"}, {"formula": "Ba21Al40", "space_group": "P31m", "share_of_atoms": 0.174, "formation_energy_eV_per_atom": -0.298, "structure_is_from": "the Materials Project"}, {"formula": "Ba7Al10", "space_group": "R-3m", "share_of_atoms": 0.146, "formation_energy_eV_per_atom": -0.299, "structure_is_from": "the Materials Project"}], "energy_above_that_mixture_meV_per_atom": 107}, "notes_on_the_results": {"notes": ["No lower state came from starting with parallel or opposed spins."]}, "run_times": {"relaxation_and_ground_state": ["The learned potential PET-MAD, first guess at the structure, which DFT may not use (10 atoms): 14 s on 4 vCPUs (Intel Xeon).", "r²SCAN single point, 10 runs: from 9 s (10 atoms, 128 k-points, light settings) to 52 s (20 atoms, 64 k-points, spin-polarised, light settings) on 4 vCPUs, summing to 4.5 min.", "r²SCAN single point (20 atoms, 64 k-points, spin-polarised, light settings): 21 s on 16 vCPUs (Intel Xeon).", "r²SCAN relaxation (10 atoms, 192 k-points, 5 steps): 12 s on 16 vCPUs (Intel Xeon).", "r²SCAN single point with band energies (10 atoms, 196 k-points, bands at 101 k-points): 8 s on 16 vCPUs (AMD EPYC).", "Together these used 30 vCPU-minutes."]}}